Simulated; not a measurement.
{"formula": "AlPuO3", "space_group": "Pm-3m", "property": "refractive index and optical absorption", "method": {"name": "r²SCAN by independent particles, moved to HSE06's gap, without excitons, local fields, phonons or spin–orbit coupling", "program": "dft", "known_error": "We have no test on magnets, and in our tests on 54 other crystals with direct gaps over 1.2 eV, it missed the refractive index measured below the gap by 3% on average."}, "notes": ["Spin–orbit coupling, which is left out, splits a partly filled f shell, and may change the gap and this spectrum markedly.", "The onsets share the error of HSE06's gap. We have no test on such magnets, and in our tests on four magnetic dioxides of actinides HSE06 missed the measured gap by 0.3 eV on average.", "The remaining notes are on the crystal's structure and ground state.", "A partly filled 5f shell has several states in r²SCAN, and a calculation can end in one that is up to 0.1 eV per atom above the lowest, with another gap and another ranking of the magnetic orders.", "r²SCAN puts the filled 5f levels of plutonium too high and the empty ones too low, so the real gap may be much wider than r²SCAN's, as it was by 1.5 to 2 eV in our tests of three dioxides.", "r²SCAN can choose the wrong magnetic order, or give one to a crystal that really has none."], "caution": "Some of these results are doubtful; see the notes after them.", "structure": {"cell": {"a": 3.745}, "sites": [["Al", "1a", 0, 0, 0], ["Pu", "1b", 0.5, 0.5, 0.5], ["O", "3d", 0.5, 0, 0]], "relaxed_in": "r²SCAN", "starting_structure": "a calculated one from the Open Quantum Materials Database"}, "values": {"refractive_index_at_long_wavelengths": 2.16, "electronic_permittivity": 4.66, "refractive_index_at_589_nm": 2.27, "abbe_number": 7.3, "onset_of_direct_absorption_at_1_per_μm_eV": 2.8, "onset_above_band_gap_eV": 0.16, "onset_of_direct_absorption_at_10_per_μm_eV": 2.86, "direct_absorption_at_589_nm_per_μm": 0, "efficiency_of_an_ideal_solar_cell_0.5_μm_thick_by_direct_absorption_percent": 6.3}, "ground_state": {"method": "r²SCAN", "program": "dft", "energy_above_hull_meV_per_atom": 23, "magnetic_order": "antiferromagnetic"}, "notes_on_the_results": {"notes": ["Every transition is moved up by 2.13 eV, which makes the least direct gap 2.79 eV, as in HSE06. The band gap in HSE06 is 2.64 eV, and without phonons nothing is absorbed between the two.", "The transition across r²SCAN's least direct gap is forbidden or nearly so: its Kane energy 2|p|²/m is under 0.01 eV. No transition at that point up to 3.0 eV higher has a mean Kane energy of 1 eV. But absorption is strong just above that gap, so the transition across the least direct gap doesn't describe the edge.", "The polarisations' onsets lie close together: their spread, from where one reaches 1 per μm to where all do, is 0.02 eV.", "Up to 10 eV, the mean ε₂, smoothed by 0.1 eV, has 5 peaks, of which the lowest in energy and the most prominent are 4.0 at 3.1 eV, 2.4 at 5.9 eV, 2.0 at 6.7 eV and 4.0 at 8.8 eV.", "Sunlight (AM1.5G) offers 4.6 mA/cm² above the band gap of 2.64 eV, of which a film 500 nm thick on a mirror, with no reflection at its front, absorbs 3.0 by direct transitions. With only the radiative loss of a perfect absorber with that gap, a film's efficiency would be 6.3%. That is as uncertain as the absorption near the edge.", "The shift exceeds the gap that it corrects, so the strength of the absorption near the edge is uncertain. Where that absorption is strong, the index is uncertain too, even at long wavelengths. In a magnet one shift for all transitions is crude, and those within an ion's own shell, which colour many such crystals, are missing. Its magnetic order, with its orbitals, has less symmetry than the given structure, and so adds to any difference between polarisations. Domains, or warmth, would average that part out. With Pu, spin–orbit coupling could lower the edge by anything from almost nothing to about 1.2 eV, and no value from this spectrum is corrected for that. If p, d or f levels of Pu form a band edge, spin–orbit coupling mixes them, which can brighten a weak or forbidden transition, though not one that parity forbids. r²SCAN misplaces the f levels of Pu, so the transitions from or to them are unreliable.", "The order of its spins splits polarisations that the given structure makes alike, so the spread of the onsets is unsure, and the birefringence may owe something to that order.", "The remaining notes are on the crystal's structure and ground state.", "The crystal lies 23 meV per atom above another structure of this formula, one built by analogy in space group Pnma.", "The ground state's moments on plutonium are the spins alone, without the orbital moments that spin–orbit coupling brings. The real moments on plutonium, and their order, may be quite different, or they may vanish.", "A distortion to a lower symmetry strains the crystal by up to 1.2%, which is averaged out in the structure that is given."]}, "run_times": {"this_property": ["HSE06 single point with band energies, 2 runs (10 atoms, 75 k-points, bands at 6 k-points, spin-polarised): 58 to 77 s each on 16 vCPUs (Intel Xeon).", "PBEsol+U single point, 2 runs (10 atoms, 3×3×3 k-mesh, spin-polarised): 5 to 6 s each on 4 vCPUs (Intel Xeon).", "PBEsol+U search for the lowest filling of the orbitals (10 atoms, 3×3×3 k-mesh, spin-polarised, light settings): 9 s on 4 vCPUs (Intel Xeon).", "r²SCAN single point with independent-particle optics, 2 runs (10 atoms, 7×7×7 k-mesh, spin-polarised): 36 s (1 k-point for the optics, 37 empty bands) and 12 min (50 empty bands, k·p interpolation between the k-points) on 4 vCPUs (Intel Xeon).", "Together these used 89 vCPU-minutes."]}}